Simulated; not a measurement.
{"formula": "RuIrO4", "space_group": "Cmmm", "property": "a calculation that gave no result", "of": {"calculation": "magnetocrystalline anisotropy", "settings": {"functional": "r2SCAN", "self-consistent": false}}, "method": {"name": "magnetocrystalline anisotropy, for the crystal as relaxed in r²SCAN", "program": "dft"}, "notes": ["The remaining notes are on the crystal's structure and ground state.", "Without a U, r²SCAN can turn an insulating oxide or halide with moments into a metal.", "The magnetic orders were compared without spin–orbit coupling, which is strong on Ru, and can change which is lowest.", "r²SCAN can give a metal moments that are too large, or that the real one lacks, and can choose the wrong order."], "structure": {"cell": {"a": 6.344, "b": 6.348, "c": 3.137}, "sites": [["Ru", "2a", 0, 0, 0], ["Ir", "2c", 0.5, 0, 0.5], ["O", "4g", 0.307, 0, 0], ["O", "4j", 0, 0.1919, 0.5]], "relaxed_in": "r²SCAN", "starting_structure": "a calculated one from the Open Quantum Materials Database"}, "ground_state": {"method": "r²SCAN", "program": "dft", "energy_above_hull_meV_per_atom": 0, "magnetic_order": "antiferromagnetic"}, "notes_on_the_results": {"notes": ["The anisotropy is not settled, since the spins' response to spin–orbit coupling could not be solved.", "The remaining notes are on the crystal's structure and ground state.", "The crystal's relaxation began in space group P2/m with 6 atoms in the primitive cell, and ended within 0.03 Å of the higher symmetry of space group Cmmm."]}, "run_times": {"this_calculation": ["r²SCAN single point with force-theorem magnetic anisotropy, stopped by an error (12 atoms, 324 k-points, spin-polarised): 39 s on 16 vCPUs (AMD EPYC)."]}}